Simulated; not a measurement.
{"formula": "Co3Sn2S2", "space_group": "R-3m", "property": "relaxed structure and ground state", "method": {"name": "PBE+D3", "program": "dft", "in_general": "The crystal is relaxed with density functional theory in a plane-wave PAW code, using PBE+D3, with spin. That is PBE, a GGA functional, with the D3(BJ) correction for dispersion forces. DFT starts from a learned potential's guess (PET-MAD or PET-OMat) where that lies near the starting structure, and from the starting structure too where the guess goes far. A few collinear magnetic orders are tried wherever a moment survives, and the relaxation keeps the starting symmetry unless such an order lowers it. All this is at 0 K, for perfectly ordered crystals, without zero-point energy, spin–orbit coupling or a Hubbard U.", "caveats": ["The ground state's runs didn't search the filling of the open d or f shell, so a state of lower energy, perhaps with a gap, may have been missed."]}, "caution": "Some of these results are doubtful; see the notes after them.", "values": {"volume_Å3_per_atom": 15.14, "density_g_per_cm3": 7.5, "formation_energy_eV_per_atom": -0.431, "band_gap_eV": 0.0, "magnetic_order": "ferromagnetic", "net_spin_moment_μB_per_formula_unit": 1.0, "largest_atomic_spin_moment_μB": 0.35}, "structure": {"cell": {"a": 5.315, "c": 12.995}, "sites": [["Co", "9d", 0.5, 0, 0.5], ["Sn", "3a", 0, 0, 0], ["Sn", "3b", 0, 0, 0.5], ["S", "6c", 0, 0, 0.2824]], "relaxed_in": "PBE+D3", "starting_structure": "a measured one from the Crystallography Open Database", "before_relaxation": {"space_group": "R-3m", "cell": {"a": 5.357, "c": 13.127}, "sites": [["Co", "9d", 0.5, 0, 0.5], ["Sn", "3a", 0, 0, 0], ["Sn", "3b", 0, 0, 0.5], ["S", "6c", 0, 0, 0.283]]}}, "measured": ["Measured at an unlisted temperature: a = 5.357 Å and c = 13.127 Å (Solid State Sciences 11, 513, 2009; COD 1528948). The relaxed volume is 2.5% smaller. In the measured cell, the relaxed fractional coordinates put every atom within 0.01 Å of its measured place."], "notes_on_the_results": {"notes": ["Relaxed Co₃Sn₂S₂: space group R-3m, 7 atoms in the primitive cell, 15.14 Å³ per atom, 7.50 g/cm³", "Neighbours: Co has 2 S at 2.15 Å (180° apart), 4 Sn (2 at 2.65 and 2 at 2.66 Å) and 4 Co at 2.66 Å. Sn1 has 6 Co at 2.65 Å and 6 S at 3.14 Å [2 more S at 3.67 Å]. Sn2 has 6 Co at 2.66 Å and 2 S at 2.83 Å. S has 3 Co at 2.15 Å and 4 Sn (1 at 2.83 and 3 at 3.14 Å). The shortest Sn–Sn distance is 3.76 Å.", "Formation energy: −0.431 eV per atom, from ferromagnetic hcp Co (space group P6_3/mmc), white Sn (space group I4_1/amd; PBE+D3 puts this form 49 meV per atom lower than grey Sn) and orthorhombic S₈ (space group Fddd).", "Magnetism: ferromagnetic, with a net moment of 1.00 μB per formula unit (μ₀M = 0.110 T). The moments within atomic spheres, whose radii are about 0.4 of each atom's shortest bond and so grow with it, are Co 0.35 μB. DFT often gives a metal weak moments that the real one lacks, so these may not be real.", "This is the lowest state found from eight collinear starts. On the structure relaxed from parallel spins, rougher runs with fewer k-points give the states these energies in meV per Co, by the share of Co–Co pairs that are opposed: parallel, 0; half at 4.60 Å (0.2 μB on Co), +11.5; half at 4.60 Å (0.2 μB on only 2/3 of the Co), +13.3; no moments, +15.5. With the full k-points, and relaxed only where that promised a gain, the best other state lies 11.8 meV per Co higher.", "Band gap (PBE+D3): none, so it is a metal. The density of states at the Fermi level, averaged over about 0.1 eV, is 0.32 per eV per atom. Its spin polarisation is 81%, in favour of the majority spin. It is a half-metal: the minority spin has a gap of 0.36 eV, with the Fermi level 0.29 eV above the gap's lower edge. But the average reaches an edge of that gap, so the polarisation isn't a half-metal's 100% in the other spin, and the crystal may only be near one."]}, "run_times": {"this_calculation": ["PBE+D3 single point, 7 runs: from 9 s (7 atoms, 108 k-points, spin-polarised) to 33 s (7 atoms, 1,024 k-points, spin-polarised) on 4 vCPUs (Intel Xeon), summing to 2.1 min.", "PBE+D3 single point, 5 runs (14 atoms, spin-polarised): from 6 s to 44 s (both of those: 200 k-points, light settings) on 16 vCPUs, summing to 1.8 min.", "PBE+D3 relaxation (7 atoms, 7×7×7 k-mesh, spin-polarised, 5 steps): 28 s on 4 vCPUs (Intel Xeon).", "PBE+D3 single point (7 atoms, 7×7×7 k-mesh, spin-polarised, light settings): 38 s on 4 vCPUs (Intel Xeon).", "PBE+D3 single point with band energies (7 atoms, 1,024 k-points, bands at 209 k-points, spin-polarised): 21 s on 16 vCPUs (Intel Xeon).", "PBE+D3 single point with band energies, 2 runs (7 atoms, 1,024 k-points, spin-polarised): 35 s (bands at 57 k-points) and 36 s (bands at 71 k-points) on 4 vCPUs (Intel Xeon).", "s-dftd3, D3 dispersion energies at several volumes (7 atoms): 1 s on 4 vCPUs (Intel Xeon).", "Together these used 52 vCPU-minutes."]}}